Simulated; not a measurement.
{"formula": "Sr2Zn2SnSi", "space_group": "P-6m2", "property": "Mössbauer parameters", "of": {"nucleus": "119Sn"}, "method": {"name": "r²SCAN", "program": "dft", "known_error": "In our tests its isomer shifts missed 27 measured ones by 0.12 mm/s on average, and its splittings were typically a quarter off, and too large for tin(II)."}, "notes": ["The parameters are for atoms at rest. Velocities are for the γ ray of 23.87 keV. The splitting has the sign of eQVzz, for the excited level's tabulated quadrupole moment Q of −132 mb (Stone, IAEA, INDC(NDS)-0833, 2021).", "The isomer shift is against CaSnO₃ or SnO₂, from the density at the nucleus by a straight line that is fitted to the measured shifts of 27 sites. How well it ranks similar crystals hasn't been tested.", "Spin–orbit coupling is left out, which can move the gradients at and beside Sn. In our tests it moved some heavy elements' by next to nothing, and Bi's in Bi₂Se₃ by over half."], "caution": "Some of these results are doubtful; see the notes after them.", "structure": {"cell": {"a": 4.448, "c": 9.147}, "sites": [["Sr", "2g", 0, 0, 0.2403], ["Zn", "1c", "1/3", "2/3", 0], ["Zn", "1f", "2/3", "1/3", 0.5], ["Sn", "1d", "1/3", "2/3", 0.5], ["Si", "1e", "2/3", "1/3", 0]], "relaxed_in": "r²SCAN", "starting_structure": "a calculated one from the Open Quantum Materials Database"}, "values": {"sites": {"Sn": {"isomer_shift_mm_per_s": 1.74, "quadrupole_splitting_mm_per_s": -0.02}}}, "ground_state": {"method": "r²SCAN", "program": "dft", "energy_above_hull_meV_per_atom": 30, "magnetic_order": "none"}, "notes_on_the_results": {"notes": ["At Sn, a coarser mesh of k-points changes the quadrupole splitting by 0.01 mm/s.", "So its gradient, in 10²¹ V/m², isn't given as a value: Vzz = +0.21 along c and η = 0.", "By Löwdin's projections, Sn's valence shell holds 1.43 s and 3.74 p electrons, of which the p orbital along the axis of Vzz holds 1.30 electrons, and the two across it 1.22 each on average. These counts move charge from anions to cations, so they compare only between sites with like neighbours, and to about 0.03 electron. In our tests an imbalance of under 0.2 electron followed the gradient poorly. In a few test crystals an s electron was worth about +3.6 mm/s of shift, and a p electron −0.4."]}, "run_times": {"this_property": ["r²SCAN single point with electric field gradients, 2 runs (6 atoms): 19 s (1,372 k-points) and 29 s (2,916 k-points) on 4 vCPUs (AMD EPYC).", "r²SCAN single point (6 atoms, 726 k-points): 19 s on 4 vCPUs (AMD EPYC).", "Together these used 4.5 vCPU-minutes."]}}